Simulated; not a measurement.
{"formula": "Ca2Mg5Si8O22(OH)2", "space_group": "C2/m", "property": "orbital make-up of the electronic states", "method": {"name": "r²SCAN, with Löwdin's projections of the states", "program": "our DFT code", "known_error": "In our tests on 61 crystals, our DFT code and VASP agreed within 0.05 eV on a centre and 1 point on a share nine times in ten, but another choice of orbitals often changes a share by 10 to 60% of itself, and typically moves a centre by 0.1 eV, or by 0.3 for an early metal's d and 0.7 for a metal's p."}, "notes": ["Our DFT code projects the states on free atoms' orbitals, made orthogonal by Löwdin's method, and our own script averages over energy, so counts and shares are approximate.", "A shell's centre is the mean energy of the middle 80% of its filled states, over all its element's atoms, and its marks are the means around their 10% and 90% points. Its count includes its share of the bonds, so a formally empty shell has one too.", "What a shell has below the lowest energy that is counted, as in the 2s bands of N, O and F, is left out, so its count can be short.", "Energies are from the valence-band top, and states are counted down to −12 eV. A shell may have gaps between its marks, so its centre is a mean and needn't be a level. Weight in a distant band can pull a mark far out, and the centre too.", "The shares of the highest filled and the lowest empty state are means over any states that are degenerate with them. Those within 0.3 eV can differ, since a flatter band nearby can outweigh that state.", "The empty d shell of Ca is projected on for the shares, and not for the counts.", "The d shell of Ca is wide enough to take in part of the neighbours' states, so its weight in the filled states can be too high.", "The remaining notes are on the crystal's structure and ground state.", "The gap in r²SCAN is typically 20 to 30% too narrow, by our tests."], "caution": "Some of these results are doubtful; see the notes after them.", "structure": {"cell": {"a": 9.849, "b": 18.033, "c": 5.28, "beta": 104.69}, "sites": [["Ca", "4g", 0, 0.2779, 0], ["Mg", "2c", 0, 0, 0.5], ["Mg", "4g", 0, 0.0878, 0], ["Mg", "4h", 0, 0.1764, 0.5], ["H", "4i", 0.2108, 0, 0.2658], ["Si", "8j", 0.212, 0.3285, 0.6962], ["Si", "8j", 0.2203, 0.4158, 0.2039], ["O", "4i", 0.1101, 0, 0.2154], ["O", "4i", 0.3368, 0, 0.7901], ["O", "8j", 0.1114, 0.0861, 0.7175], ["O", "8j", 0.1184, 0.1715, 0.2239], ["O", "8j", 0.1345, 0.2517, 0.7083], ["O", "8j", 0.154, 0.3653, 0.4004], ["O", "8j", 0.1566, 0.3815, 0.9109]], "relaxed_in": "r²SCAN", "starting_structure": "a measured one from the Crystallography Open Database"}, "values": {"filled_shells": {"H 1s": {"electrons_per_atom": 0.3, "centre_eV": -5.3, "lower_mark_eV": -6.1, "upper_mark_eV": -3.5}, "Si 3p": {"electrons_per_atom": 0.9, "centre_eV": -4.53, "lower_mark_eV": -7.0, "upper_mark_eV": -2.0}, "O 2p": {"electrons_per_atom": 5.3, "centre_eV": -2.6, "lower_mark_eV": -5.9, "upper_mark_eV": -0.6}}, "shares_within_0.3_eV_of_the_valence_band_top_percent": {"O 2p": 96, "Si 3p": 1, "Ca 3d": 1, "the rest": 2}, "shares_within_0.3_eV_of_the_conduction_band_bottom_percent": {"H 1s": 9, "O 2p": 4, "Si 3p": 4, "Ca 3d": 2, "the rest": 82}, "shares_of_the_highest_filled_state_percent": {"O 2p": 96, "Si 3p": 2, "the rest": 2}, "shares_of_the_lowest_empty_state_percent": {"H 1s": 8, "Si 3p": 3, "O 2p": 2, "Ca 3d": 2, "the rest": 86}}, "ground_state": {"method": "r²SCAN", "program": "our DFT code", "energy_above_hull_meV_per_atom": 0, "magnetic_order": "none"}, "notes_on_the_results": {"notes": ["The rest of the states lies in shells that aren't named, such as most elements' outer s, or in no orbital, as between the atoms. At the conduction-band bottom it is so large that the named shells are a poor description. Most metals' empty p shells aren't projected on, so their neighbours' counts and shares take in part of that weight."]}, "run_times": {"this_property": ["Our DFT code, r²SCAN single point with density of states, 2 runs (41 atoms, 45 k-points, 539-point k-mesh for the density of states): 74 to 88 s each on 16 vCPUs (AMD EPYC).", "Of these, the runs added for the analysis of the shells (methods run: r²SCAN) used 20 vCPU-minutes.", "Of these, the runs added for the analysis of the band edges (methods run: r²SCAN) used 23 vCPU-minutes.", "A calculation may also rest on runs that weren't added for it."]}}